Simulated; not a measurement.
{"formula": "Ca2BiInO6", "space_group": "P2_1/c", "property": "electronic permittivity and Born charges", "method": {"name": "HSE06 perturbation theory, with the ions held, on the structure from r²SCAN", "program": "dft", "known_error": "In our tests of HSE06 on 19 crystals without moments, the electronic permittivity was typically 2% from the measured one, and at worst 35% too low."}, "notes": ["The indices and the reflectance, at normal incidence, hold well below the gap and above the vibrations, and the polarisability is by Clausius and Mossotti's relation. A single permittivity is a mean over directions, and the single index and the reflectance follow from the mean electronic permittivity. The principal indices are listed lowest first, and the birefringence is their spread.", "Tensors have x along a and y in the plane of a and b, and a Born tensor is that of the atom at its site's listed position, with a row for each direction of the field. An element's sites are numbered in the structure's order.", "The structure's stability wasn't tested in HSE06.", "The values leave out spin–orbit coupling.", "The remaining notes are on the crystal's structure and ground state.", "The gap of an oxide of Zn, Cd, In or tetravalent Sn in r²SCAN is often half the real one."], "caution": "Some of these results are doubtful; see the notes after them.", "structure": {"cell": {"a": 5.609, "b": 5.832, "c": 9.799, "beta": 124.58}, "sites": [["Ca", "4e", 0.2692, 0.0585, 0.752], ["Bi", "2a", 0, 0, 0], ["In", "2d", 0.5, 0, 0.5], ["O", "4e", 0.1275, 0.0522, 0.246], ["O", "4e", 0.2544, 0.7022, 0.0651], ["O", "4e", 0.3628, 0.1935, 0.0591]], "relaxed_in": "r²SCAN", "starting_structure": "a calculated one from the Alexandria database"}, "values": {"electronic_permittivity": 4.29, "refractive_index": 2.07, "principal_refractive_indices": [2.061, 2.071, 2.082], "birefringence": 0.021, "reflectance_below_the_gap": 0.122, "electronic_polarisability_Å3_per_formula_unit": 16.5, "electronic_permittivity_tensor": [[4.27, 0, 0.02], [0, 4.33, 0], [0.02, 0, 4.27]], "born_charges_e": [{"site": "Ca", "mean": 2.42, "tensor": [[2.45, -0.09, 0.1], [-0.27, 2.47, 0], [-0.05, -0.15, 2.34]]}, {"site": "Bi", "mean": 4.7, "tensor": [[4.69, -0.31, 0.57], [0.33, 4.76, -0.01], [-0.45, 0.1, 4.66]]}, {"site": "In", "mean": 3.79, "tensor": [[3.72, -0.36, -0.59], [0.39, 3.9, -0.01], [0.55, -0.26, 3.74]]}, {"site": "O1", "mean": -2.22, "tensor": [[-2.0, -0.07, 0.07], [-0.21, -1.74, -0.07], [0.11, -0.04, -2.9]]}, {"site": "O2", "mean": -2.22, "tensor": [[-2.25, 0.57, -0.08], [0.54, -2.61, 0.24], [-0.04, 0.19, -1.81]]}, {"site": "O3", "mean": -2.23, "tensor": [[-2.4, -0.54, -0.08], [-0.58, -2.44, 0.03], [-0.07, 0.09, -1.83]]}]}, "ground_state": {"method": "r²SCAN", "program": "dft", "energy_above_hull_meV_per_atom": 0, "magnetic_order": "none"}, "notes_on_the_results": {"notes": ["Those differ slightly, which adds to the error of any difference between the runs, and can by itself fail a check.", "The field's k-mesh was a little too coarse. So HSE06's response is corrected by two thirds of the change that r²SCAN shows from that mesh to a converged one, since HSE06's electronic permittivity changed by about that share in our tests. Uncorrected, the mean electronic permittivity is 4.27."]}, "run_times": {"this_property": ["HSE06 single point (20 atoms, 24 k-points): 17 s on 16 vCPUs (AMD EPYC).", "HSE06 DFPT permittivity and Born charges with their ground state (20 atoms, 24 k-points): 15 min on 16 vCPUs (AMD EPYC).", "r²SCAN DFPT permittivity and Born charges with their ground state (20 atoms, 24 k-points): 76 s on 16 vCPUs (AMD EPYC).", "r²SCAN DFPT permittivity and Born charges with their ground state (20 atoms, 60 k-points, further k-points of its own for the field's response): 62 s on 16 vCPUs (AMD EPYC).", "Together these used 4.8 vCPU-hours."]}}